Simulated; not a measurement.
{"formula": "HfGeSe3", "space_group": "Pnma", "property": "large polarons", "method": {"name": "r²SCAN+rVV10, by Fröhlich's model and Feynman's solution of it, from the band masses, the Born charges and the vibrations at Γ, with the response to a field in r²SCAN", "program": "dft", "known_error": "In our tests on six simple semiconductors and halides, the electrons' coupling lay within 20% of the value that follows from measurements in five (listed by Devreese, arXiv:cond-mat/0004497) and was half of it in CuCl (whose measured phonon we took from memory), and holes, edges of d or f bands and compounds of Pb, Bi or Po weren't tested."}, "notes": ["Spin–orbit coupling is left out. Where an edge is made of the levels of Hf or Se, other than s levels, it can change that carrier's mass severalfold, and the other values change with the mass.", "Masses are in electron masses, at the polar phonons' energy from each band edge, and α is the Fröhlich coupling. The model leaves out short-range forces, which can trap a carrier whatever its α.", "Here k is in the reciprocal vectors of the cell that is given."], "caution": "Some of these results are doubtful; see the notes after them.", "structure": {"cell": {"a": 9.714, "b": 3.744, "c": 14.292}, "sites": [["Hf", "4c", 0.1556, 0.25, 0.0486], ["Ge", "4c", 0.0695, 0.25, 0.6546], ["Se", "4c", 0.0158, 0.25, 0.8875], ["Se", "4c", 0.1714, 0.25, 0.4872], ["Se", "4c", 0.2746, 0.25, 0.2151]], "relaxed_in": "r²SCAN+rVV10", "starting_structure": "a calculated one from the Alexandria database"}, "values": {"electron_frohlich_coupling": 1.51, "electron_polaron_binding_meV": 31, "electron_polaron_mass_m_e": 0.88, "hole_frohlich_coupling": 1.81, "hole_polaron_binding_meV": 38, "hole_polaron_mass_m_e": 1.9, "mean_longitudinal_polar_phonon_meV": 21}, "ground_state": {"method": "r²SCAN+rVV10", "program": "dft", "energy_above_hull_meV_per_atom": 14, "magnetic_order": "none"}, "notes_on_the_results": {"notes": ["ε∞ is 8.40 and ε₀ is 17.5, and 1/ε∞ − 1/ε₀, as a mean over directions, is 0.0575. The longitudinal polar modes that screen most lie between 8 and 29 meV. One mean stands for them only roughly.", "Electrons, at Γ: the conductivity mass is 0.51, and α uses ⟨√m⟩² = 1.1. Summed over the polar modes, α is 1.51, and with a mean phonon of 20 meV the length √(ħ/2mω) is 13.0 Å. The polaron is bound by 31.2 meV, and its mass is 0.88. With the band's anisotropy, the coupling adds to the polaron's mass, to first order, as α = 2.82 would in a round band. By direction and band, the masses run from about 0.18 to 8.5 or more, so one mass stands for them only roughly.", "Holes, at a point near k = (0.2, 0, 0): the conductivity mass is 1.2, and α uses ⟨√m⟩² = 1.5. Summed over the polar modes, α is 1.81, and with a mean phonon of 20 meV the length √(ħ/2mω) is 11.3 Å. The polaron is bound by 37.8 meV, and its mass is 1.9. With the band's anisotropy, the coupling adds to the polaron's mass, to first order, as α = 2.27 would in a round band. By direction and band, the masses run from about 0.64 to 4.9 or more, so one mass stands for them only roughly.", "Each band within 0.12 eV of an edge is calculated out to 0.4 Å⁻¹ from it, and interpolated smoothly between the calculated directions. The conductivity mass is from the carriers' mean squared speed in those bands, by Boltzmann's weights. Their kT is set to two fifths of the phonons' energy, so that a parabolic band's current would be carried at that energy.", "For the coupling and the range of masses, a band is taken as a parabola in each direction, which understates α and the polaron's mass where it flattens further out. Where it doesn't reach the phonons' energy, the parabola is fitted where it comes nearest to that, and is rough. In the coupling, a split-off band counts by its Boltzmann factor at 300 K, or is left out if it's over 0.04 eV away and flat in some direction. A polaron's mass is the conductivity mass times the factor that Feynman's whole solution gives for the ellipsoid that best fits its band.", "With so narrow a calculated gap, ε∞ and a light band's mass can be far off, and the polarons' values with them.", "The remaining notes are on the crystal's structure and ground state.", "At its size, the gap in r²SCAN+rVV10 is typically 20 to 40% too narrow, by our tests, and can be under half the real one."]}, "run_times": {"this_property": ["r²SCAN+rVV10 finite-difference Γ-point phonons with their ground state (20 atoms, 60 k-points): 3.9 min on 16 vCPUs (AMD EPYC).", "r²SCAN DFPT permittivity and Born charges with their ground state (20 atoms, 60 k-points, 360-point k-mesh for the density and further k-points of its own for the field's response): 17 s on one H100 GPU.", "r²SCAN+rVV10 single point with band energies, 2 runs (20 atoms, 60 k-points): 20 s (bands at 56 k-points) and 73 s (bands at 98 k-points) on 16 vCPUs.", "r²SCAN+rVV10 single point with band energies (20 atoms, 60 k-points, bands at 169 k-points): 63 s on 16 vCPUs (Intel Xeon).", "Together these used 1.7 vCPU-hours and 17 s of an H100."]}}